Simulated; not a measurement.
{"formula": "C8H7Br2NO", "space_group": "P2_1/c", "property": "refractive index and optical absorption", "method": {"name": "r²SCAN+rVV10 by independent particles, moved to HSE06's gap, without excitons, local fields, phonons or spin–orbit coupling", "program": "dft", "known_error": "In our tests on three crystals of molecules or rare-gas atoms the refractive index was 6 to 9% too high, partly because their relaxed cells are denser than the measured ones."}, "notes": ["Local fields, which are strong in a molecule or a molecular ion, would lower the index most along its bonds, and can halve the birefringence, though they hardly changed a carbonate's.", "The onsets rest on HSE06's gap, which is too narrow in such crystals, and leave out excitons, which lower a real edge and so take back much of that error, or reverse it. In our two tests, that gap lay 0.3 and 0.4 eV above the measured edge of absorption.", "Coordinates of k are in the reciprocal axes of the conventional cell.", "The remaining notes are on the crystal's structure and ground state.", "In a crystal of molecules, the gap in r²SCAN+rVV10 was typically 35 to 45% narrower than by G₀W₀ in our tests."], "values": {"refractive_index_at_long_wavelengths": 1.88, "electronic_permittivity": 3.55, "refractive_index_at_589_nm": 1.97, "refractive_index_at_589_nm_by_polarisation": {"at 41° from a": 1.61, "along b": 2.11, "at 43° from c": 2.15}, "birefringence_at_long_wavelengths": 0.475, "birefringence_at_589_nm": 0.537, "abbe_number": 11, "onset_of_direct_absorption_at_1_per_μm_eV": 2.99, "onset_above_band_gap_eV": 0.06, "onset_of_direct_absorption_at_10_per_μm_eV": 3.22, "direct_absorption_at_589_nm_per_μm": 0, "efficiency_of_an_ideal_solar_cell_0.5_μm_thick_by_direct_absorption_percent": 4.3}, "structure": {"cell": {"a": 8.896, "b": 10.035, "c": 9.561, "beta": 91.15}, "sites": [["C", "4e", 0.1222, 0.073, 0.3369], ["C", "4e", 0.1681, 0.5347, 0.9157], ["C", "4e", 0.1774, 0.2004, 0.3652], ["C", "4e", 0.2515, 0.7305, 0.573], ["C", "4e", 0.2733, 0.5192, 0.0262], ["C", "4e", 0.2789, 0.2169, 0.4742], ["C", "4e", 0.3208, 0.6365, 0.1072], ["C", "4e", 0.3332, 0.1101, 0.5577], ["H", "4e", 0.1228, 0.6325, 0.8923], ["H", "4e", 0.1419, 0.2148, 0.803], ["H", "4e", 0.1289, 0.7341, 0.5738], ["H", "4e", 0.2841, 0.6978, 0.4687], ["H", "4e", 0.2912, 0.6578, 0.6498], ["H", "4e", 0.4664, 0.0488, 0.7168], ["H", "4e", 0.4707, 0.2223, 0.689], ["O", "4e", 0.4169, 0.6295, 0.2023], ["N", "4e", 0.4362, 0.1298, 0.6599], ["Br", "4e", 0.0193, 0.5513, 0.3129], ["Br", "4e", 0.3539, 0.1097, 0.0109]], "relaxed_in": "r²SCAN+rVV10", "starting_structure": "a measured one from the Crystallography Open Database"}, "ground_state": {"method": "r²SCAN+rVV10", "program": "dft", "energy_above_hull_meV_per_atom": 274, "magnetic_order": "none"}, "notes_on_the_results": {"notes": ["Every transition is moved up by 0.74 eV, which makes the least direct gap 2.97 eV, as in HSE06. The band gap in HSE06 is 2.94 eV, and without phonons nothing is absorbed between the two.", "The transition across r²SCAN+rVV10's least direct gap, at the zone-boundary point k = (0.5, 0, 0), is forbidden or nearly so: its Kane energy 2|p|²/m is under 0.01 eV. The first transition at that point whose mean Kane energy is 1 eV or more lies 1.59 eV higher.", "Some polarisation reaches 1 per μm at 2.97 eV, and at 3.22 eV all of them do, a spread of 0.25 eV. The first polarisation lies along b and the last at 20° from c, 90° apart.", "Up to 10 eV, the mean ε₂, smoothed by 0.1 eV, has 5 peaks, of which the lowest in energy and the most prominent are 2.9 at 3.4 eV, 4.1 at 4.8 eV, 3.4 at 6.4 eV and 2.4 at 8.4 eV.", "Sunlight (AM1.5G) offers 2.2 mA/cm² above the band gap of 2.94 eV, of which a film 500 nm thick on a mirror, with no reflection at its front, absorbs 1.8. With only the radiative loss of a perfect absorber with that gap, a film's efficiency would be 4.3%.", "The remaining notes are on the crystal's structure and ground state.", "Its volume ends 5% smaller than in the measured structure from which it began. The calculation leaves out thermal and zero-point expansion."]}, "run_times": {"this_property": ["HSE06 single point with band energies (76 atoms, 12 k-points, bands at 6 k-points): 47 s on 32 vCPUs (Intel Xeon).", "r²SCAN+rVV10 single point with independent-particle optics (76 atoms, 24 k-points, 325 bands, k·p interpolation between the k-points): 72 s on 16 vCPUs (Intel Xeon).", "r²SCAN+rVV10 single point with independent-particle optics (76 atoms, 24 k-points, 1 k-point for the optics, 101 empty bands): 49 s on 16 vCPUs (Intel Xeon).", "Together these used 57 vCPU-minutes."]}}